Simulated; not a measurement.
{"formula": "LaBr3", "space_group": "P6_3/m", "property": "relaxed structure and ground state", "method": {"name": "vdW-DF2", "program": "VASP 6.6.1", "in_general": "The crystal is relaxed with density functional theory in VASP, a plane-wave PAW code, using vdW-DF2, a nonlocal van der Waals functional, with spin. DFT starts from a learned potential's guess (PET-MAD or PET-OMat) where that lies near the starting structure, and from the starting structure too where the guess goes far. A few collinear magnetic orders are tried wherever a moment survives, and the relaxation keeps the starting symmetry unless such an order lowers it. All this is at 0 K, for perfectly ordered crystals, without zero-point energy, spin–orbit coupling or a Hubbard U. VASP gives the energies, forces and stresses, and our own optimiser moves the atoms and the cell, with the stress corrected for the finite cutoff."}, "values": {"volume_Å3_per_atom": 34.06, "density_g_per_cm3": 4.61, "formation_energy_eV_per_atom": -2.119, "band_gap_eV": 2.6, "least_direct_gap_eV": 2.64, "magnetic_order": "none"}, "structure": {"cell": {"a": 8.239, "c": 4.635}, "sites": [["La", "2c", "1/3", "2/3", 0.25], ["Br", "6h", 0.385, 0.0867, 0.25]], "relaxed_in": "vdW-DF2", "starting_structure": "a measured one from the Crystallography Open Database", "before_relaxation": {"space_group": "P6_3/m", "cell": {"a": 7.965, "c": 4.512}, "sites": [["La", "2c", "1/3", "2/3", 0.25], ["Br", "6h", 0.3851, 0.0863, 0.25]]}}, "measured": ["Measured at an unlisted temperature: a = 7.965 Å and c = 4.512 Å (Krämer et al., Zeitschrift für anorganische und allgemeine Chemie 575, 61, 1989; COD 1540318). The relaxed volume is 9.9% larger. In the measured cell, the relaxed fractional coordinates put every atom within 0.01 Å of its measured place."], "notes_on_the_results": {"notes": ["Relaxed LaBr₃: space group P6_3/m, 8 atoms in the primitive cell, 34.06 Å³ per atom, 4.61 g/cm³", "Neighbours: La has 9 Br (6 at 3.19 and 3 at 3.27 Å) [LaBr₉ tricapped trigonal prism]. Br has 3 La (2 at 3.19 and 1 at 3.27 Å).", "Formation energy: −2.119 eV per atom, from double hcp La (space group P6_3/mmc) and solid Br₂ (space group Cmce).", "Magnetism: no moments survive from a start with parallel spins.", "Band gap (vdW-DF2): 2.60 eV, indirect, from Γ to A. The least direct gap is 2.64 eV, at Γ."]}, "run_times": {"this_calculation": ["VASP, vdW-DF2 single point, 2 runs (8 atoms): 37 s (112 k-points) and 52 s (36 k-points, spin-polarised, light settings) on 16 vCPUs (AMD EPYC).", "The learned potential PET-OMat, finite-difference Hessian to precondition DFT's relaxation (8 atoms): 8 s on 4 vCPUs (AMD EPYC).", "VASP, vdW-DF2 relaxation (8 atoms, 36 k-points, 5 steps): 2.5 min on 16 vCPUs (Intel Xeon).", "VASP, vdW-DF2 single point with band energies (8 atoms, 45 k-points, bands at 77 k-points): 80 s on 16 vCPUs (AMD EPYC).", "Together these used 86 vCPU-minutes."]}}